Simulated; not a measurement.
{"formula": "NdRhSi3", "space_group": "I4mm", "property": "electric field gradients and quadrupole couplings", "method": {"name": "r²SCAN", "program": "our DFT code", "known_error": "In our tests on 74 crystals, 83 quadrupole couplings of various elements lay typically 10% from the measured ones, and within 25% four times in five, though small ones can be far off."}, "notes": ["The gradients are for atoms at rest. Vzz is the tensor's principal value of largest size. A site's number counts its element's sites in the structure's order.", "In our tests on five metals of lanthanides with 4f in the core, each relaxed in both codes, our DFT code's and VASP's gradients at atoms other than the lanthanide and Pt differed by up to a quarter, and small ones and their asymmetries by more.", "The remaining notes are on the crystal's structure and ground state.", "Nd is calculated as trivalent, with its 4f electrons held in the core, so their moment and levels are left out. Its PAW file is pslibrary's, regenerated with an added f projector that was set by agreement with VASP."], "caution": "Some of these results are doubtful; see the notes after them.", "values": {"sites": {"Nd": {"Vzz_1e21_V_per_m2": null}, "Rh": {"Vzz_1e21_V_per_m2": -3.36, "asymmetry": 0.0, "Vzz_axis": "along c (towards a neighbouring Si)"}, "Si1": {"Vzz_1e21_V_per_m2": -3.49, "asymmetry": 0.0}, "Si2": {"Vzz_1e21_V_per_m2": 5.43, "asymmetry": 0.01}}}, "structure": {"cell": {"a": 4.226, "c": 9.814}, "sites": [["Nd", "2a", 0, 0, 0], ["Rh", "2a", 0, 0, 0.3448], ["Si", "2a", 0, 0, 0.5856], ["Si", "4b", 0, 0.5, 0.2366]], "relaxed_in": "r²SCAN", "starting_structure": "a calculated one from the Materials Project"}, "ground_state": {"method": "r²SCAN", "program": "our DFT code", "energy_above_hull_meV_per_atom": 0, "magnetic_order_without_4f_moments": "none"}, "notes_on_the_results": {"notes": ["In 10²¹ V/m², Vzz comes out as +2.69 (asymmetry 0.00) at Nd. That isn't given as a value, since the 4f electrons are frozen as a round shell, which leaves out their own gradient.", "By Löwdin's projections, Rh's d orbitals hold 8.43 electrons, and dxy + dx²−y² − (dxz + dyz)/2 − dz² is −0.03, with z along the axis of Vzz. These counts move charge from anions to cations, so they compare only between sites with like neighbours, and to about 0.03 electron. A positive imbalance makes Vzz more positive, but uneven p orbitals, which aren't counted, often outweigh it.", "At Si1 and Si2, a coarser mesh of k-points may change the gradient by up to a quarter, or by 0.04 × 10²¹ V/m² where it is small."]}, "run_times": {"this_property": ["Our DFT code, r²SCAN single point with electric field gradients, 2 runs (5 atoms): 18 s (2,025 k-points) and 29 s (4,500 k-points) on 4 vCPUs (AMD EPYC).", "Our DFT code, r²SCAN single point (5 atoms, 972 k-points): 12 s on 4 vCPUs (AMD EPYC).", "Together these used 3.9 vCPU-minutes."]}}